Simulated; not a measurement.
{"formula": "Sc3CrC4", "space_group": "Immm", "property": "relaxed structure and formation energy", "method": {"name": "r²SCAN", "program": "dft", "known_error": "On magnetic metals in our tests, it missed measured formation enthalpies by 0.08 eV per atom and volumes by 2% on average. Its competing phases and elements may have used one too. Put on one zero, their energies agreed within 0.13 meV per atom in nine of ten, but about one magnetic run in fifty ended in another state."}, "notes": ["A learned potential took the relaxation's first steps, and DFT finished it. No distortion of lower symmetry was looked for, except any that an order of spins or orbitals brings, so the crystal may be unstable against one.", "The hull is built from a list of measured and predicted phases of these elements, in the same method. Most of those were relaxed by a learned potential and then loosely by DFT, which in a few left the potential's cell as it was.", "In our tests the cohesive energies of 22 transition metals missed by 0.4 eV per atom on average, and a compound carries its elements' errors in proportion.", "The states at the Fermi level are averaged over about 0.1 eV.", "A label such as Sc1 counts that element's sites, in the structure's order.", "The formation energy is relative to hcp Sc (ferromagnetic in r²SCAN, unlike the real metal; the moments lower that metal by about 40 meV per Sc atom), antiferromagnetic bcc Cr and graphite.", "Our list of phases has no other structure of this formula, so none was compared.", "r²SCAN puts the magnetic metals Cr, Fe and Co too low in energy beside many of their compounds, so one that has been made can seem unstable, most of all where that element is among its competing phases. In our tests, the formation energies of CoSb, Co₂P, Zr₂Co, HfCo₂, FeGe, FeSi and Cr₃Si lay about 0.1 to 0.2 eV per atom above measured ones, but those of Pt's alloys with Cr or Fe (CrPt₃, FePt, FePt₃ and Fe₃Pt) lay about as far below.", "r²SCAN can give a metal moments that are too large, or that the real one lacks, and can choose the wrong order."], "values": {"formation_energy_eV_per_atom": -0.552, "energy_above_hull_meV_per_atom": 0, "cohesive_energy_eV_per_atom": 6.31, "band_gap_eV": 0.0, "states_at_fermi_level_per_eV_per_atom": 0.07, "unenhanced_sommerfeld_coefficient_mJ_per_K2_per_mol_of_atoms": 0.17, "density_g_per_cm3": 4.22, "volume_Å3_per_atom": 11.54, "magnetic_order": "antiferromagnetic", "kind_of_order_is_decided_in_this_method": true, "net_moment_μB_per_formula_unit": 0.0, "dimensions_of_bonding": 3, "is_polar": false, "nearest_neighbours_Å": {"C–C": 1.46, "Cr–C": 2.14, "Sc–C": 2.34}, "neighbours": {"Sc1": "8 C at 2.40 Å, 4 Cr at 2.80 Å and 6 Sc (4 at 3.22 and 2 at 3.41 Å)", "Sc2": "6 C (2 at 2.34 and 4 at 2.40 Å), 2 Cr at 2.88 Å and 8 Sc (4 at 3.15, 2 at 3.22 and 2 at 3.41 Å)", "Cr": "4 C at 2.14 Å and 8 Sc (4 at 2.80 and 4 at 2.88 Å)", "C": "1 C at 1.46 Å, 1 Cr at 2.14 Å and 5 Sc (1 at 2.34 and 4 at 2.40 Å)"}, "shortest_distances_of_other_pairs_Å": {"Cr–Cr": 3.41}, "lowest_mixture_of_other_formulas": [{"formula": "Sc5Cr2C7", "space_group": "Cmmm", "share_of_atoms": 0.875, "formation_energy_eV_per_atom": -0.509, "structure_is_by_analogy": true}, {"formula": "Sc15C19", "space_group": "P4/mnc", "share_of_atoms": 0.069, "formation_energy_eV_per_atom": -0.563, "structure_is_from": "the Materials Project"}, {"formula": "Sc4C3", "space_group": "I-43d", "share_of_atoms": 0.057, "formation_energy_eV_per_atom": -0.641, "structure_is_from": "the Materials Project"}], "energy_above_that_mixture_meV_per_atom": -32}, "structure": {"cell": {"a": 3.408, "b": 4.453, "c": 12.168}, "sites": [["Sc", "2a", 0, 0, 0], ["Sc", "4j", 0.5, 0, 0.3089], ["Cr", "2c", 0.5, 0.5, 0], ["C", "8l", 0, 0.3366, 0.3741]], "relaxed_in": "r²SCAN", "before_relaxation": {"source": "a calculated one, made by putting other elements into a structure from the Materials Project or the Crystallography Open Database and relaxing it with the learned potential PET-OMat", "space_group": "Immm", "cell": {"a": 3.439, "b": 4.423, "c": 12.08}, "sites": [["Sc", "2a", 0, 0, 0], ["Sc", "4j", 0.5, 0, 0.312], ["Cr", "2c", 0.5, 0.5, 0], ["C", "8l", 0, 0.3352, 0.3756]]}}, "notes_on_the_results": {"notes": ["Through its 8 C, Sc1 shares faces with 2 Sc, edges with 8 Sc and 4 Cr, and corners with 8 Sc. Through its 6 C, Sc2 shares edges with 10 Sc and 2 Cr, and corners with 4 Sc (Sc–C–Sc 154°) and 2 Cr. Through its 4 C, Cr shares edges with 8 Sc, and corners with 4 Sc.", "The relaxed crystal is itself among the listed phases, one from Alexandria.", "Its electrons could fill whole bands, but these overlap the next by at least 0.87 eV."]}, "run_times": {"relaxation_and_ground_state": ["r²SCAN single point, 9 runs (8 atoms): from 9 s (480 k-points, light settings) to 18 s (576 k-points, spin-polarised, light settings) on 4 vCPUs (AMD EPYC), summing to 2.0 min.", "r²SCAN single point, 13 runs (spin-polarised): from 12 s (8 atoms, 960 k-points) to 30 s (16 atoms, 576 k-points) on 16 vCPUs (AMD EPYC), summing to 3.7 min.", "r²SCAN relaxation, 4 runs (spin-polarised, 6 steps): from 12 s (8 atoms, 405 k-points) to 28 s (16 atoms, 240 k-points) on 16 vCPUs (AMD EPYC), summing to 74 s.", "r²SCAN single point with band energies (16 atoms, 576 k-points, bands at 369 k-points, spin-polarised): 54 s on 16 vCPUs (AMD EPYC).", "Together these used 1.7 vCPU-hours."]}}